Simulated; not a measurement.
{"formula": "CaTa2Ru3", "space_group": "P4/mmm", "property": "plasma frequency and Fermi velocity", "method": {"name": "r²SCAN", "program": "The DFT code and BoltzTraP2 26.3.1", "known_error": "In our tests on 28 metals, its plasma frequencies missed the measured ones by 13% in the median and were mostly too high, most of all in the magnets Fe and FeSn, at 1.7 and 2.6 times the measured."}, "notes": ["BoltzTraP2 interpolated the bands from 462 irreducible k-points. The sums over the Fermi surface are at 300 K, without spin–orbit coupling. The plasma frequency is Drude's, unscreened. All electrons are taken to have one mean free path λ, which isn't calculated. Correlations that make electrons heavier are left out."], "values": {"plasma_frequency_eV": 2.14, "rms_fermi_velocity_1e5_m_per_s": 3.41, "resistivity_times_mean_free_path_1e-16_ohm_m2": 41.1, "lowest_plasma_frequency_eV": 2.12, "highest_plasma_frequency_eV": 2.17, "resistivity_times_mean_free_path_along_best_axis_1e-16_ohm_m2": 40.4, "resistivity_times_mean_free_path_along_worst_axis_1e-16_ohm_m2": 41.4}, "structure": {"cell": {"a": 3.18, "c": 10.176}, "sites": [["Ca", "1a", 0, 0, 0], ["Ta", "2g", 0, 0, 0.3382], ["Ru", "1d", 0.5, 0.5, 0.5], ["Ru", "2h", 0.5, 0.5, 0.2066]], "relaxed_in": "r²SCAN", "starting_structure": "a calculated one from the Alexandria database"}, "ground_state": {"method": "r²SCAN", "program": "dft", "energy_above_hull_meV_per_atom": 0, "magnetic_order": "none"}, "notes_on_the_results": {"notes": ["The plasma frequency is 2.12 eV in the ab plane and 2.17 along c, with a root mean square of 2.14. On their own k-mesh, these sums have 0.26 states per eV and atom at the Fermi level.", "The resistivity times λ is 41.4 × 10⁻¹⁶ Ω m² in the ab plane and 40.4 along c, with a harmonic mean of 41.1."]}, "run_times": {"this_property": ["r²SCAN single point with band energies, 4 runs (6 atoms, 432 k-points): from 14 s (bands at 84 k-points) to 25 s (bands at 320 k-points) on 4 vCPUs (AMD EPYC), summing to 75 s.", "r²SCAN single point with band energies (6 atoms, 432 k-points, bands at 462 k-points): 8 s on 16 vCPUs (AMD EPYC).", "BoltzTraP2, band interpolation and Boltzmann transport, 3 runs (6 atoms, 7 bands): from 7 s (84 irreducible k-points) to 9 s (462 irreducible k-points) on 4 vCPUs (AMD EPYC), summing to 23 s.", "Together these used 8.7 vCPU-minutes."]}}